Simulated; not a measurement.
{"formula": "Cu2HgSiSe2S2", "space_group": "Fmm2", "property": "shifts of the vibrations at Γ with pressure", "method": {"name": "harmonic modes at Γ, from force constants by perturbation theory in r²SCAN, in cells with 2% less and more volume, with the shape and atoms relaxed", "program": "The DFT code, with our own scripts for the modes and their slopes", "known_error": "In our tests on 14 insulators without moments, half of 62 measured slopes, all under 10 cm⁻¹ per GPa, were met within 0.4, and nine in ten within 1.1."}, "notes": ["A Grüneisen parameter is −d ln ν/d ln V, and a slope is that times the frequency over the bulk modulus, both at zero pressure and 0 K.", "Under 50 cm⁻¹ neither a Grüneisen parameter nor a slope counts as a value, since a small error in the forces can change them much.", "In our tests, two codes' Grüneisen parameters differed by up to 0.15 for lines above 170 cm⁻¹, and mostly by up to 0.4 for those from 90 to 150, and none under 90 was compared. For a line near 90 cm⁻¹ that pressure softens fast, they were −5.9 and −4.4.", "Polar modes are taken at their transverse frequencies.", "The values leave out spin–orbit coupling.", "The remaining notes are on the crystal's structure and ground state.", "r²SCAN puts Cu's and Ag's filled d levels too high, so such a compound's gap is typically 0.6 to 1.1 eV too narrow, and can close."], "values": {"highest_mode_slope_cm-1_per_GPa": 6.7, "highest_mode_gruneisen_parameter": 1.02, "least_gruneisen_parameter_of_modes_from_50_cm-1": 0.7, "modes": [{"frequency_cm-1": 32, "symmetry": "B1", "allowed_in": "Raman and infrared", "gruneisen_parameter": null, "slope_cm-1_per_GPa": null, "kinetic_energy_and_motion": "Hg 56%, Cu 22%, Se 20%"}, {"frequency_cm-1": 44, "symmetry": "B2", "allowed_in": "Raman and infrared", "gruneisen_parameter": null, "slope_cm-1_per_GPa": null, "kinetic_energy_and_motion": "Cu 40%, Hg 37%"}, {"frequency_cm-1": 52, "symmetry": "A1", "allowed_in": "Raman and infrared", "gruneisen_parameter": 1.1, "slope_cm-1_per_GPa": 0.8, "kinetic_energy_and_motion": "Hg 59%, Se 16%"}, {"frequency_cm-1": 70, "symmetry": "A2", "allowed_in": "Raman", "gruneisen_parameter": 0.7, "slope_cm-1_per_GPa": 0.7, "kinetic_energy_and_motion": "Cu 84%"}, {"frequency_cm-1": 105, "symmetry": "B2", "allowed_in": "Raman and infrared", "gruneisen_parameter": 0.9, "slope_cm-1_per_GPa": 1.4, "kinetic_energy_and_motion": "Cu 73%, Se 21%"}, {"frequency_cm-1": 110, "symmetry": "B1", "allowed_in": "Raman and infrared", "gruneisen_parameter": 1.7, "slope_cm-1_per_GPa": 2.6, "kinetic_energy_and_motion": "Cu 76%"}, {"frequency_cm-1": 140, "symmetry": "A1", "allowed_in": "Raman and infrared", "gruneisen_parameter": 2.9, "slope_cm-1_per_GPa": 5.6, "kinetic_energy_and_motion": "Cu 66%, Se 26%"}, {"frequency_cm-1": 142, "symmetry": "B2", "allowed_in": "Raman and infrared", "gruneisen_parameter": 1.7, "slope_cm-1_per_GPa": 3.4, "kinetic_energy_and_motion": "Se 43%, Cu 32%, Hg 19%"}, {"frequency_cm-1": 145, "symmetry": "B1", "allowed_in": "Raman and infrared", "gruneisen_parameter": 2.9, "slope_cm-1_per_GPa": 5.8, "kinetic_energy_and_motion": "Cu 50%, S 28%"}, {"frequency_cm-1": 179, "symmetry": "A2", "allowed_in": "Raman", "gruneisen_parameter": 2.18, "slope_cm-1_per_GPa": 5.5, "kinetic_energy_and_motion": "Se 87%"}, {"frequency_cm-1": 182, "symmetry": "B2", "allowed_in": "Raman and infrared", "gruneisen_parameter": 1.9, "slope_cm-1_per_GPa": 4.9, "kinetic_energy_and_motion": "Se 76%, Cu 15%"}, {"frequency_cm-1": 193, "symmetry": "A1", "allowed_in": "Raman and infrared", "gruneisen_parameter": 0.94, "slope_cm-1_per_GPa": 2.6, "kinetic_energy_and_motion": "Se 91%"}, {"frequency_cm-1": 194, "symmetry": "B1", "allowed_in": "Raman and infrared", "gruneisen_parameter": 2.19, "slope_cm-1_per_GPa": 6.0, "kinetic_energy_and_motion": "Se 43%, S 28%, Cu 19%"}, {"frequency_cm-1": 245, "symmetry": "B1", "allowed_in": "Raman and infrared", "gruneisen_parameter": 1.44, "slope_cm-1_per_GPa": 5.0, "kinetic_energy_and_motion": "S 77%"}, {"frequency_cm-1": 253, "symmetry": "A1", "allowed_in": "Raman and infrared", "gruneisen_parameter": 1.4, "slope_cm-1_per_GPa": 5.0, "kinetic_energy_and_motion": "S 81%, Se 18%"}, {"frequency_cm-1": 270, "symmetry": "B2", "allowed_in": "Raman and infrared", "gruneisen_parameter": 2.24, "slope_cm-1_per_GPa": 8.5, "kinetic_energy_and_motion": "S 75%, Cu 18%; stretches Cu–S"}, {"frequency_cm-1": 289, "symmetry": "A2", "allowed_in": "Raman", "gruneisen_parameter": 1.76, "slope_cm-1_per_GPa": 7.1, "kinetic_energy_and_motion": "S 95%; stretches Cu–S"}, {"frequency_cm-1": 302, "symmetry": "A1", "allowed_in": "Raman and infrared", "gruneisen_parameter": 1.04, "slope_cm-1_per_GPa": 4.4, "kinetic_energy_and_motion": "S 63%, Se 19%, Si 17%"}, {"frequency_cm-1": 379, "symmetry": "B2", "allowed_in": "Raman and infrared", "gruneisen_parameter": 1.19, "slope_cm-1_per_GPa": 6.3, "kinetic_energy_and_motion": "Si 84%, Se 15%"}, {"frequency_cm-1": 464, "symmetry": "A1", "allowed_in": "Raman and infrared", "gruneisen_parameter": 1.18, "slope_cm-1_per_GPa": 7.7, "kinetic_energy_and_motion": "Si 65%, S 32%; stretches Si–S"}, {"frequency_cm-1": 465, "symmetry": "B1", "allowed_in": "Raman and infrared", "gruneisen_parameter": 1.02, "slope_cm-1_per_GPa": 6.7, "kinetic_energy_and_motion": "Si 60%, S 40%; stretches Si–S"}], "bulk_modulus_GPa": 71, "percent_change_of_axes_for_1_percent_of_volume": {"a": 0.36, "b": 0.27, "c": 0.37}}, "structure": {"cell": {"a": 7.92, "b": 7.962, "c": 10.574}, "sites": [["Cu", "8b", 0.25, 0.25, 0], ["Hg", "4a", 0, 0, 0.2376], ["Si", "4a", 0, 0, 0.7272], ["Se", "8c", 0, 0.2195, 0.8681], ["S", "8d", 0.2167, 0, 0.6043]], "relaxed_in": "r²SCAN", "starting_structure": "a calculated one from the Open Quantum Materials Database"}, "ground_state": {"method": "r²SCAN", "program": "dft", "energy_above_hull_meV_per_atom": 23, "magnetic_order": "none"}, "notes_on_the_results": {"notes": ["A separate calculation of its harmonic spectrum, by frozen waves, found no imaginary mode at its own wavevectors."]}, "run_times": {"this_property": ["r²SCAN relaxation in a fixed cell, 6 runs (8 atoms, 245 k-points): from 10 s (1 step) to 18 s (5 steps) on 16 vCPUs (AMD EPYC), summing to 86 s.", "r²SCAN DFPT Γ-point phonons with their ground state, 4 runs (8 atoms): from 59 s (245 k-points) to 3.4 min (972 k-points) on 16 vCPUs, summing to 8.6 min.", "Together these used 2.7 vCPU-hours."]}}